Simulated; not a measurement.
{"formula": "Ba3CoC4", "space_group": "C2/m", "property": "magnetic ordering temperature, exchange couplings and magnons", "method": {"name": "r²SCAN linear response, with a classical Monte Carlo", "program": "The DFT code and UppASD 6.0.2"}, "notes": ["The spins are turned slightly, with all the electrons free to relax, and the energy is mapped on E = −Σ J e·e over pairs of unit vectors, so a positive J favours parallel spins.", "The Curie–Weiss temperature is much rougher than an ordering temperature, and can have the wrong sign where couplings compete.", "A coupling's neighbours are the number of such pairs that an atom of its first site has, on average.", "The remaining notes are on the crystal's structure and ground state.", "r²SCAN puts the magnetic metals Cr, Fe and Co too low in energy beside many of their compounds, so one that has been made can seem unstable, most of all where that element is among its competing phases.", "r²SCAN can give a metal moments that are too large, or that the real one lacks, and can choose the wrong order."], "caution": "Some of these results are doubtful; see the notes after them.", "values": {"neel_temperature_K": 198, "mean_field_temperature_K": 320, "curie_weiss_temperature_K": 117, "model_keeps_the_order": true, "magnon_bandwidth_meV": 305, "fastest_magnon_speed_km_per_s": 77, "mean_spins_by_hirshfeld_partitioning_μB": {"Co": 0.86}, "chief_couplings": [{"pair": "Co–Co", "distance_Å": 4.06, "neighbours": 2, "spins": "parallel", "J_meV": 24.2}, {"pair": "Co–Co", "distance_Å": 5.01, "neighbours": 2, "spins": "opposed", "J_meV": -6.2}, {"pair": "Co–Co", "distance_Å": 6.45, "neighbours": 4, "spins": "opposed", "J_meV": -2.0}, {"pair": "Co–Co", "distance_Å": 8.12, "neighbours": 2, "spins": "parallel", "J_meV": 1.5}, {"pair": "Co–Co", "distance_Å": 9.54, "neighbours": 4, "spins": "opposed", "J_meV": -0.7}, {"pair": "Co–Co", "distance_Å": 10.91, "neighbours": 4, "spins": "opposed", "J_meV": -0.26}]}, "structure": {"cell": {"a": 16.881, "b": 4.058, "c": 5.015, "beta": 99.79}, "sites": [["Ba", "2a", 0, 0, 0], ["Ba", "4i", 0.1709, 0, 0.7129], ["Co", "2d", 0, 0.5, 0.5], ["C", "4i", 0.347, 0, 0.7716], ["C", "4i", 0.4092, 0, 0.6517]], "relaxed_in": "r²SCAN", "starting_structure": "a calculated one from the Alexandria database"}, "ground_state": {"method": "r²SCAN", "program": "dft", "energy_above_hull_meV_per_atom": 42, "magnetic_order": "antiferromagnetic"}, "notes_on_the_results": {"notes": ["In this calculation it is a metal. The spins of Co are given the atoms' own moments, by Hirshfeld's partitioning, since the DFT code's figure for the moment that turns with each is much smaller, or of the other sign. The magnons depend on that choice, and are rough.", "All of one atom's couplings add up to: Co +82.6 meV. In such a sum each counts as positive where it favours this order. The model fades them out between 12 and 24 Å, and each sum is of the faded ones, though the chief couplings are given whole. In the model, parallel spins lie 26 meV per spin above this order, with the structure held.", "In the model this order is stable against every small turn, so no spiral, canting or other order lies lower.", "In one direction its order has next to no stiffness, since its layers or chains are hardly coupled or since couplings cancel, and a lone layer or chain of such spins never quite orders. So the Monte Carlo's figure is only an estimate: the temperature at which the order spreads across the finite sample that was simulated, or across one of its layers. Whether and where the real crystal orders would depend on its anisotropy and on quantum fluctuations, which are left out.", "The magnons are from linear spin-wave theory without anisotropy. The long waves' speed in the slowest direction couldn't be settled. The higher magnons would be broadened by the electrons' spin flips. The model holds these small moments at a fixed size, so its magnons may be far off.", "The response is on a k-mesh of 288 points, with a smearing of 0.1 eV.", "Moments this small change their size as they turn, which the model leaves out, so the temperatures may be wrong by a factor of two or more.", "A metal's distant couplings converge slowly. In our test on 142 metals of up to 16 atoms, by the force theorem, a k-mesh 1.5 times as fine, with the couplings faded out by 36 Å, changed the mean-field temperature by a median 1%. It changed those stiffnesses and magnon speeds that we would give as values by a median 3%, and one in ten by over 14%, and it reversed the order's stability against small turns in 9 of the metals."]}, "run_times": {"this_property": ["r²SCAN single point (16 atoms, 60 k-points, spin-polarised, light settings): 9 s on 16 vCPUs (Intel Xeon).", "r²SCAN single point with exchange couplings (16 atoms, 288 k-points, spin-polarised): 9.8 min on 16 vCPUs (Intel Xeon).", "UppASD, classical Heisenberg Monte Carlo temperature scan with the model's ground state and spin waves (2 spins and 332 couplings per cell, supercells of some thousands of spins): 2.6 min on 2 vCPUs (AMD EPYC).", "Together these used 2.8 vCPU-hours."]}}